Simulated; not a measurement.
{"formula": "V2RuRh3", "space_group": "P2/m", "property": "Bader charges", "method": {"name": "r²SCAN, with Bader's analysis of the density", "program": "our DFT code", "known_error": "In our tests on over 100 crystals, our DFT code's and VASP's mean charges of an element differed by 0.01 e in the median, and by about 0.3 e at most, in perchlorates, where our DFT code's match a calculation with all the electrons."}, "notes": ["Sites are numbered by element in the order of the structure's list, and are given only where an element's atoms differ by 0.05 e or more.", "A Bader charge is not an oxidation state: in a salt it's usually smaller, and in an alloy it also counts how the atoms share the space.", "Our own script averages the atoms' charges, and gives any maximum of the density on a bond between two like atoms of a non-metal or metalloid to those atoms.", "Electrons between the atoms, as in an electride, count as an atom's unless the density has a maximum there."], "caution": "The crystal's structure or ground state is in some doubt; see the notes after the results.", "values": {"mean_charges_e": {"V": 1.09, "Ru": -0.09, "Rh": -0.7}, "charges_of_unlike_sites_e": {"Rh1": -0.56, "Rh2": -0.76}, "mean_basin_volumes_Å3": {"V": 9.6, "Ru": 14.2, "Rh": 15.8}}, "structure": {"cell": {"a": 4.649, "b": 2.692, "c": 6.616, "beta": 102.56}, "sites": [["V", "2m", 0.223, 0, 0.6682], ["Ru", "1a", 0, 0, 0], ["Rh", "1e", 0.5, 0.5, 0], ["Rh", "2n", 0.2685, 0.5, 0.3387]], "relaxed_in": "r²SCAN", "starting_structure": "a calculated one from the Alexandria database"}, "ground_state": {"method": "r²SCAN", "program": "our DFT code", "energy_above_hull_meV_per_atom": 68, "magnetic_order": "antiferromagnetic"}, "notes_on_the_results": {"notes": ["The remaining notes are on the crystal's structure and ground state.", "Only some starts reach its moments, and DFT often gives such a metal moments that the real one lacks, so this one's may not be real."]}, "run_times": {"this_property": ["Our DFT code, r²SCAN single point with Bader charges (12 atoms, 576 k-points, spin-polarised): 60 s on 16 vCPUs (AMD EPYC)."]}}